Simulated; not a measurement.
{"formula": "RhPtSb2", "space_group": "P-3m1", "property": "electron–phonon coupling and superconductivity", "method": {"name": "Harmonic phonons and their coupling to the electrons by linear response in r²SCAN, without spin–orbit coupling, and then the isotropic Eliashberg equations, with an assumed μ* of 0.13, the conventional value (arXiv:cond-mat/9604124), which we take at the phonons' root mean square energy", "program": "dft", "known_error": "In our tests on 39 superconductors it gave 0.3 to 5.5 times the measured transition temperature, and typically 1.3 times, on 20 its λ was typically 1.5 times the value inferred from experiment, and a few metals that hardly superconduct, or don't, got transitions of up to 12 K."}, "notes": ["The mesh of phonons stands for a supercell 11 Å wide. The electrons' smearing of 0.4 eV, with which the phonons were calculated, can hide a weak charge-density wave. For the sums over the Fermi surface, the phonons and their coupling were interpolated onto a much denser mesh.", "Spin–orbit coupling is left out, which may matter with Pt.", "Our own script gets the gap at 0 K, which is Δ and not 2Δ, from the isotropic transition by Mitrović's fit, the coherence length from that gap, and the penetration depth from λ and the plasma energy, as means over directions for a crystal without defects."], "caution": "Some of these results are doubtful; see the notes after them.", "structure": {"cell": {"a": 4.073, "c": 5.548}, "sites": [["Rh", "1a", 0, 0, 0], ["Pt", "1b", 0, 0, 0.5], ["Sb", "2d", "1/3", "2/3", 0.2408]], "relaxed_in": "r²SCAN", "starting_structure": "a guess, made by putting other elements into another crystal's structure, and relaxing or resizing it with learned potentials"}, "values": {"electron_phonon_coupling_lambda": 0.7, "lambda_by_the_element_that_moves": {"Rh": 0.18, "Pt": 0.25, "Sb": 0.27}, "three_lowest_branches_share_of_lambda_percent": 57, "most_strongly_coupled_share_of_the_zone_that_gives_half_of_lambda_percent": 39, "superconducting_temperature_K": 2.7, "superconducting_temperature_at_other_mu_star_K": {"0.10": 3.6, "0.16": 1.9}, "superconducting_temperature_anisotropic_K": 2.9, "superconducting_temperature_by_mcmillans_formula_K": 2.9, "superconducting_temperature_by_allen_and_dynes_formula_K": 3.0, "superconducting_gap_meV": 0.41, "gap_spread_percent": 55, "london_penetration_depth_nm": 41, "coherence_length_nm": 250, "sommerfeld_coefficient_with_phonon_enhancement_mJ_per_K2_per_mol_of_formula_units": 7.0, "states_of_both_spins_at_fermi_level_per_eV_per_atom": 0.44, "plasma_energy_eV": 6.3, "root_mean_square_fermi_speed_1e6_m_per_s": 0.83, "coupling_weighted_logarithmic_mean_phonon_energy_meV": 9.4, "coupling_weighted_root_mean_square_phonon_energy_meV": 12, "lambda_times_mean_square_phonon_energy_meV2": 100, "phonon_energy_below_which_half_of_lambda_lies_meV": 8.0, "highest_phonon_energy_meV": 28}, "ground_state": {"method": "r²SCAN", "program": "dft", "energy_above_hull_meV_per_atom": 2, "magnetic_order": "none"}, "notes_on_the_results": {"notes": ["The anisotropic transition temperature is from equations that let the gap vary over the Fermi surface, and follow the density of states away from the Fermi level. At a quarter of that temperature, the middle 90% of the states at the Fermi level have gaps of 0.35 to 0.59 meV, a spread of 55% of their mean.", "With an eighth of the points on the mesh for the Fermi surface, λ comes out within 1%, and the transition within 0.1 K. The full mesh's density of states is within 3% of the converged one. The phonons' own mesh wasn't refined. At q = (0.5, 0, 0) and q = (0.5, 0, 0.5) in the reciprocal axes of the cell that is given, where a distortion would double the primitive cell, the phonons are merely interpolated, so an instability there could be missed."]}, "run_times": {"this_property": ["r²SCAN single point (4 atoms, 144 k-points): 3 s on 4 vCPUs (Intel Xeon).", "r²SCAN relaxation (4 atoms, 486 k-points, 4 steps): 19 s on 4 vCPUs (Intel Xeon).", "r²SCAN relaxation (4 atoms, 3,072 k-points, 4 steps): 18 s on 16 vCPUs (Intel Xeon).", "r²SCAN DFPT electron–phonon coupling with its ground state, Boltzmann resistivity and Eliashberg equations (4 atoms, 486 k-points, 18-point q-mesh, 9,216-point fine k- and q-mesh): 23 min on 16 vCPUs (Intel Xeon).", "Together these used 6.1 vCPU-hours."]}}